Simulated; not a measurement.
{"material": "amorphous Ca₂Nb₂O₇ on Si", "family": "amorphous insulators on silicon, germanium and other cubic channels", "design": {"channel": "Si", "host": "Ca", "guest": "Nb", "share": 0.5, "nitrogen": 0}, "what": "one periodic stack of amorphous Ca₂Nb₂O₇ and Si(001), with two interfaces", "formula": "Ca20Nb20O86Si88", "method": "A stack is periodic, with two abrupt interfaces on Si(001), and has no native oxide, interlayer, hydrogen or fixed charge. The insulator has just enough extra anions to take the electrons of the faces' cut bonds. The insulator was melted and quenched between the faces by the learned potential PET-MAD, with every mass set to 25 u, under restraints that keep the channel whole, its back bonds free of anions, the anions apart and the film unpolarised. Then r²SCAN relaxed it for up to about eight steps at one k-point, with the channel's inner planes held, and lined up the two sides by the potentials at their atoms. The insulator's edges are medians over 6 cells of the glass alone, which PET-MAD quenched and r²SCAN relaxed. They are from PBE0 with 1/ε∞ of exact exchange, in one snapshot of PET-MAD's zero-point and 300 K vibrations. The channel's edges are HSE06's at r²SCAN's lattice, with the valence edge raised as spin–orbit coupling raises r²SCAN's. The code is our DFT code, but for the channel's lattice and spin–orbit shift and the glass's ε∞, which are VASP's.", "check_against_measurements": {"summary": "This method failed its check, against internal photoemission from one group on 12 channels and photoemission from seven groups on silicon. Between channels, a change in the insulator's conduction edge over the channel's valence edge was 0.68 eV off (root mean square), where 0.5 was allowed and predicting no change gives 0.70. A change of insulator was 0.69 eV off for electrons, against 0.64, and 0.87 for holes, against 0.92. Without silica, both were about twice as far off as predicting no change. Against internal photoemission, the conduction edges of insulators other than silica lay 0.5 eV too low on silicon, on average, and 0.5 eV too high on germanium. Barriers for holes were 0.7 eV too high on average, and Al₂O₃'s and HfO₂'s on silicon 0.9 to 2.3 eV too high. Nine of the alloy channels weren't compared, SiGe among them. The channel's gap, which the barrier for electrons subtracts, is unchecked, as are the density, the permittivity and the bonds.", "properties": {}}, "caveats": ["The potential feels no long-range field, and it sets where the ions near the interface end up, and so the interface's dipole. Melting eight pairs again in r²SCAN moved their mean barriers by up to 0.7 eV, and the standard errors leave that out.", "A stack has a gap if r²SCAN gives it over 0.3 eV at its one k-point. The others are averaged in, and the mean is unsound if they are the majority.", "By our own rule, a cell is partly crystallised if its cations' strongest Bragg peak is over half a perfect crystal's. Glassy ones have 0.15 to 0.4 of it, and some lie between.", "The hybrid's gaps of these glasses can miss those of real films by about 2 eV either way. Silica's is 9.9 eV against a measured 8.9 (Afanas'ev and Stesmans, 2000)."], "this_stack": {"electron_barrier_ev": 0.974, "hole_barrier_ev": 3.911, "r2scan_gap_at_one_k_point_ev": 0.972}, "mean_of_all_stacks": {"electron_barrier_ev": 1.022, "hole_barrier_ev": 3.863, "percent_with_a_gap": 80.0}, "partly_crystallised": false, "strongest_bragg_peak_of_the_cations": 0.254, "mean_atom_of_the_channel_faces": {"bonds_to_insulator_anions": 2.0, "bonds_to_insulator_cations": 0.0, "bonds_along_the_face": 0.0, "share_with_under_four_bonds": 0.0}, "largest_force_left_ev_angstrom": 0.101, "quench_ps": 14.7, "structure_from_learned_potential": {"lattice_angstrom": [[10.88, 0.0, 0.0], [0.0, 10.88, 0.0], [0.0, 0.0, 31.938]], "sites_fractional": [["Si", 0.0218, 0.0252, 0.4197], ["Si", 0.2313, 0.2289, 0.4311], ["Si", 0.0253, 0.5294, 0.4265], ["Si", 0.2349, 0.7324, 0.4218], ["Si", 0.5095, 0.0286, 0.4293], ["Si", 0.7218, 0.2339, 0.4277], ["Si", 0.5269, 0.5277, 0.4223], ["Si", 0.7367, 0.7362, 0.4276], ["Si", 0.1294, 0.3775, 0.3869], ["Si", 0.3715, 0.1297, 0.3845], ["Si", 0.131, 0.8795, 0.3805], ["Si", 0.3789, 0.6273, 0.3812], ["Si", 0.6251, 0.3752, 0.3827], ["Si", 0.8688, 0.1315, 0.3834], ["Si", 0.6212, 0.8801, 0.3879], ["Si", 0.8777, 0.6299, 0.3837], ["Si", 0.0006, 0.2552, 0.3422], ["Si", 0.2559, 0.0032, 0.3397], ["Si", 0.0008, 0.7535, 0.3402], ["Si", 0.2519, 0.4976, 0.3412], ["Si", 0.4973, 0.2522, 0.3409], ["Si", 0.749, 0.9986, 0.3421], ["Si", 0.503, 0.7564, 0.3411], ["Si", 0.7537, 0.5006, 0.3411], ["Si", 0.125, 0.125, 0.2981], ["Si", 0.375, 0.375, 0.2981], ["Si", 0.125, 0.625, 0.2981], ["Si", 0.375, 0.875, 0.2981], ["Si", 0.625, 0.125, 0.2981], ["Si", 0.875, 0.375, 0.2981], ["Si", 0.625, 0.625, 0.2981], ["Si", 0.875, 0.875, 0.2981], ["Si", 0.0, 0.0, 0.2555], ["Si", 0.25, 0.25, 0.2555], ["Si", 0.0, 0.5, 0.2555], ["Si", 0.25, 0.75, 0.2555], ["Si", 0.5, 0.0, 0.2555], ["Si", 0.75, 0.25, 0.2555], ["Si", 0.5, 0.5, 0.2555], ["Si", 0.75, 0.75, 0.2555], ["Si", 0.125, 0.375, 0.2129], ["Si", 0.375, 0.125, 0.2129], ["Si", 0.125, 0.875, 0.2129], ["Si", 0.375, 0.625, 0.2129], ["Si", 0.625, 0.375, 0.2129], ["Si", 0.875, 0.125, 0.2129], ["Si", 0.625, 0.875, 0.2129], ["Si", 0.875, 0.625, 0.2129], ["Si", 0.0, 0.25, 0.1703], ["Si", 0.25, 0.0, 0.1703], ["Si", 0.0, 0.75, 0.1703], ["Si", 0.25, 0.5, 0.1703], ["Si", 0.5, 0.25, 0.1703], ["Si", 0.75, 0.0, 0.1703], ["Si", 0.5, 0.75, 0.1703], ["Si", 0.75, 0.5, 0.1703], ["Si", 0.125, 0.125, 0.1277], ["Si", 0.375, 0.375, 0.1277], ["Si", 0.125, 0.625, 0.1277], ["Si", 0.375, 0.875, 0.1277], ["Si", 0.625, 0.125, 0.1277], ["Si", 0.875, 0.375, 0.1277], ["Si", 0.625, 0.625, 0.1277], ["Si", 0.875, 0.875, 0.1277], ["Si", 0.0024, 0.997, 0.0849], ["Si", 0.2518, 0.2468, 0.0846], ["Si", 0.9999, 0.498, 0.0834], ["Si", 0.2524, 0.7466, 0.0826], ["Si", 0.4998, 0.9997, 0.083], ["Si", 0.7487, 0.251, 0.0833], ["Si", 0.4983, 0.501, 0.0845], ["Si", 0.7506, 0.7497, 0.0851], ["Si", 0.125, 0.3675, 0.0415], ["Si", 0.3772, 0.1269, 0.039], ["Si", 0.1273, 0.8728, 0.0398], ["Si", 0.3717, 0.6157, 0.0383], ["Si", 0.6253, 0.3828, 0.0406], ["Si", 0.8717, 0.1163, 0.0428], ["Si", 0.6282, 0.8737, 0.0411], ["Si", 0.8702, 0.6223, 0.0412], ["Si", 0.013, 0.2207, 0.0009], ["Si", 0.2303, 0.0187, 0.996], ["Si", 0.9763, 0.7664, 0.0001], ["Si", 0.26, 0.4682, 0.9942], ["Si", 0.4857, 0.2776, 0.9972], ["Si", 0.77, 0.9777, 0.9958], ["Si", 0.5221, 0.7278, 0.0], ["Si", 0.729, 0.5229, 0.9942], ["O", 0.6161, 0.892, 0.8303], ["Nb", 0.3843, 0.8644, 0.9117], ["Nb", 0.2292, 0.0327, 0.7198], ["O", 0.8297, 0.8737, 0.7272], ["Ca", 0.7751, 0.9419, 0.8852], ["O", 0.5779, 0.2987, 0.6952], ["O", 0.3069, 0.9139, 0.6891], ["O", 0.8022, 0.1712, 0.6996], ["O", 0.1342, 0.3479, 0.5341], ["O", 0.1303, 0.6348, 0.4397], ["O", 0.7539, 0.3407, 0.771], ["O", 0.0262, 0.6993, 0.6941], ["O", 0.5272, 0.5399, 0.6188], ["Ca", 0.2724, 0.6532, 0.8331], ["Ca", 0.0281, 0.1054, 0.9112], ["O", 0.8378, 0.6339, 0.6274], ["Nb", 0.9533, 0.8496, 0.509], ["O", 0.4748, 0.7343, 0.8796], ["Nb", 0.6113, 0.352, 0.7996], ["Nb", 0.8379, 0.5457, 0.8434], ["O", 0.2791, 0.0645, 0.7767], ["Nb", 0.1788, 0.9471, 0.814], ["O", 0.4565, 0.4743, 0.4643], ["O", 0.3668, 0.3639, 0.9816], ["O", 0.2379, 0.0687, 0.5256], ["O", 0.1321, 0.8534, 0.5201], ["O", 0.3355, 0.1689, 0.7028], ["Ca", 0.3736, 0.1809, 0.9167], ["O", 0.9227, 0.971, 0.5455], ["O", 0.6008, 0.5399, 0.5346], ["Ca", 0.9118, 0.0026, 0.6814], ["Ca", 0.8177, 0.3771, 0.7021], ["Ca", 0.9535, 0.2938, 0.4994], ["O", 0.7902, 0.4623, 0.954], ["O", 0.6386, 0.6202, 0.4398], ["O", 0.3023, 0.7862, 0.4632], ["O", 0.436, 0.9888, 0.472], ["O", 0.4559, 0.6636, 0.7999], ["O", 0.5931, 0.7635, 0.6368], ["Ca", 0.5363, 0.3369, 0.6274], ["Nb", 0.1971, 0.2826, 0.843], ["Ca", 0.792, 0.5649, 0.5034], ["O", 0.8543, 0.3966, 0.8662], ["O", 0.2123, 0.1907, 0.5958], ["O", 0.1561, 0.2762, 0.8981], ["Nb", 0.643, 0.1381, 0.7191], ["Nb", 0.5462, 0.6226, 0.7484], ["Ca", 0.2325, 0.7242, 0.7102], ["O", 0.6316, 0.2588, 0.845], ["O", 0.1853, 0.5067, 0.9541], ["O", 0.1182, 0.1173, 0.9837], ["O", 0.1201, 0.0811, 0.8436], ["O", 0.9299, 0.5477, 0.7946], ["O", 0.2312, 0.7648, 0.9017], ["O", 0.8741, 0.4185, 0.5505], ["O", 0.5189, 0.2229, 0.7664], ["Nb", 0.5929, 0.7226, 0.8371], ["Nb", 0.4534, 0.4777, 0.5236], ["O", 0.9775, 0.6117, 0.8782], ["O", 0.4942, 0.4548, 0.7571], ["Nb", 0.107, 0.4469, 0.7681], ["O", 0.2881, 0.2637, 0.476], ["O", 0.3245, 0.8944, 0.836], ["O", 0.2064, 0.7217, 0.6346], ["O", 0.4635, 0.9996, 0.8929], ["Nb", 0.7421, 0.917, 0.775], ["O", 0.4603, 0.8035, 0.9605], ["Ca", 0.8693, 0.2122, 0.8193], ["Nb", 0.3069, 0.911, 0.5063], ["Nb", 0.4076, 0.3236, 0.7193], ["Ca", 0.3961, 0.697, 0.6015], ["O", 0.1114, 0.1345, 0.4404], ["O", 0.9695, 0.3328, 0.6349], ["O", 0.9412, 0.6925, 0.5322], ["O", 0.5984, 0.0672, 0.6697], ["O", 0.9964, 0.878, 0.6272], ["O", 0.9506, 0.2601, 0.9569], ["Nb", 0.0569, 0.7582, 0.8981], ["Nb", 0.8963, 0.4561, 0.606], ["O", 0.6546, 0.5254, 0.8208], ["O", 0.8002, 0.7693, 0.4722], ["O", 0.5422, 0.2317, 0.9535], ["O", 0.8509, 0.1257, 0.8792], ["O", 0.6237, 0.6282, 0.9819], ["O", 0.2796, 0.9858, 0.948], ["Ca", 0.108, 0.9937, 0.5821], ["O", 0.4196, 0.323, 0.5532], ["O", 0.0961, 0.0976, 0.6902], ["O", 0.3627, 0.3888, 0.6688], ["O", 0.0443, 0.5609, 0.6013], ["O", 0.6688, 0.5731, 0.7027], ["O", 0.7769, 0.3004, 0.4677], ["O", 0.0993, 0.7952, 0.8326], ["O", 0.4443, 0.6968, 0.7119], ["Ca", 0.1076, 0.5651, 0.5313], ["O", 0.9763, 0.485, 0.4718], ["O", 0.8744, 0.8701, 0.9868], ["O", 0.0597, 0.2972, 0.8007], ["O", 0.2157, 0.4504, 0.8309], ["O", 0.9772, 0.9007, 0.9016], ["O", 0.0231, 0.4174, 0.7195], ["O", 0.6178, 0.129, 0.44], ["Ca", 0.1529, 0.2926, 0.6654], ["O", 0.1641, 0.6126, 0.7669], ["Nb", 0.2598, 0.2401, 0.5425], ["Ca", 0.7453, 0.2439, 0.9255], ["Ca", 0.47, 0.0585, 0.8145], ["O", 0.7434, 0.6934, 0.8659], ["O", 0.3308, 0.5789, 0.5423], ["Ca", 0.515, 0.8919, 0.6866], ["O", 0.9678, 0.9452, 0.4577], ["O", 0.3789, 0.8527, 0.5517], ["O", 0.7327, 0.0317, 0.9514], ["O", 0.6648, 0.7313, 0.7729], ["O", 0.7359, 0.4266, 0.6323], ["O", 0.025, 0.7092, 0.9555], ["O", 0.133, 0.8992, 0.7535], ["Ca", 0.9984, 0.4531, 0.9316], ["Ca", 0.9797, 0.7477, 0.7678], ["O", 0.3544, 0.2199, 0.8456], ["Nb", 0.6645, 0.6118, 0.6446], ["Nb", 0.0344, 0.7133, 0.6377], ["O", 0.5747, 0.9795, 0.7461], ["O", 0.8605, 0.8757, 0.8129], ["O", 0.7558, 0.0888, 0.7748], ["O", 0.2545, 0.3705, 0.747]]}, "structure_after_r2scan": {"lattice_angstrom": [[10.88, 0.0, 0.0], [0.0, 10.88, 0.0], [0.0, 0.0, 31.938]], "sites_fractional": [["Si", 0.0196, 0.0251, 0.4216], ["Si", 0.2295, 0.2288, 0.4314], ["Si", 0.0256, 0.5249, 0.426], ["Si", 0.2335, 0.7278, 0.4223], ["Si", 0.5115, 0.028, 0.4307], ["Si", 0.7185, 0.2367, 0.4291], ["Si", 0.5251, 0.5256, 0.421], ["Si", 0.7341, 0.7314, 0.4275], ["Si", 0.1305, 0.3762, 0.3864], ["Si", 0.3713, 0.1275, 0.386], ["Si", 0.13, 0.8796, 0.3824], ["Si", 0.3777, 0.6276, 0.3806], ["Si", 0.6241, 0.3737, 0.3822], ["Si", 0.8676, 0.1317, 0.3851], ["Si", 0.6212, 0.8795, 0.3888], ["Si", 0.8765, 0.6272, 0.384], ["Si", 0.9996, 0.2532, 0.3423], ["Si", 0.2551, 0.0018, 0.3403], ["Si", 0.0005, 0.7529, 0.3408], ["Si", 0.2517, 0.4973, 0.3406], ["Si", 0.4957, 0.2503, 0.3409], ["Si", 0.7488, 0.9989, 0.3425], ["Si", 0.5033, 0.757, 0.341], ["Si", 0.753, 0.4994, 0.3408], ["Si", 0.125, 0.125, 0.2981], ["Si", 0.375, 0.375, 0.2981], ["Si", 0.125, 0.625, 0.2981], ["Si", 0.375, 0.875, 0.2981], ["Si", 0.625, 0.125, 0.2981], ["Si", 0.875, 0.375, 0.2981], ["Si", 0.625, 0.625, 0.2981], ["Si", 0.875, 0.875, 0.2981], ["Si", 0.0, 0.0, 0.2555], ["Si", 0.25, 0.25, 0.2555], ["Si", 0.0, 0.5, 0.2555], ["Si", 0.25, 0.75, 0.2555], ["Si", 0.5, 0.0, 0.2555], ["Si", 0.75, 0.25, 0.2555], ["Si", 0.5, 0.5, 0.2555], ["Si", 0.75, 0.75, 0.2555], ["Si", 0.125, 0.375, 0.2129], ["Si", 0.375, 0.125, 0.2129], ["Si", 0.125, 0.875, 0.2129], ["Si", 0.375, 0.625, 0.2129], ["Si", 0.625, 0.375, 0.2129], ["Si", 0.875, 0.125, 0.2129], ["Si", 0.625, 0.875, 0.2129], ["Si", 0.875, 0.625, 0.2129], ["Si", 0.0, 0.25, 0.1703], ["Si", 0.25, 0.0, 0.1703], ["Si", 0.0, 0.75, 0.1703], ["Si", 0.25, 0.5, 0.1703], ["Si", 0.5, 0.25, 0.1703], ["Si", 0.75, 0.0, 0.1703], ["Si", 0.5, 0.75, 0.1703], ["Si", 0.75, 0.5, 0.1703], ["Si", 0.125, 0.125, 0.1277], ["Si", 0.375, 0.375, 0.1277], ["Si", 0.125, 0.625, 0.1277], ["Si", 0.375, 0.875, 0.1277], ["Si", 0.625, 0.125, 0.1277], ["Si", 0.875, 0.375, 0.1277], ["Si", 0.625, 0.625, 0.1277], ["Si", 0.875, 0.875, 0.1277], ["Si", 0.003, 0.9968, 0.0856], ["Si", 0.251, 0.2473, 0.0852], ["Si", 0.9994, 0.4986, 0.0843], ["Si", 0.2525, 0.7471, 0.0832], ["Si", 0.4993, 0.9998, 0.0836], ["Si", 0.7486, 0.2516, 0.0845], ["Si", 0.4972, 0.5027, 0.0852], ["Si", 0.7492, 0.7508, 0.0854], ["Si", 0.124, 0.3695, 0.0428], ["Si", 0.3774, 0.1277, 0.0399], ["Si", 0.1279, 0.8734, 0.0404], ["Si", 0.3705, 0.6171, 0.0388], ["Si", 0.6264, 0.3846, 0.0425], ["Si", 0.8717, 0.1174, 0.0447], ["Si", 0.6258, 0.8748, 0.0414], ["Si", 0.8702, 0.6225, 0.0424], ["Si", 0.0122, 0.2222, 0.0036], ["Si", 0.229, 0.0219, 0.9977], ["Si", 0.9749, 0.7681, 0.0025], ["Si", 0.2592, 0.4694, 0.9963], ["Si", 0.4855, 0.2814, 0.0005], ["Si", 0.7709, 0.9798, 0.9986], ["Si", 0.5207, 0.7277, 0.0011], ["Si", 0.7279, 0.5244, 0.9964], ["O", 0.6113, 0.9015, 0.8293], ["Nb", 0.386, 0.8725, 0.9127], ["Nb", 0.2283, 0.0316, 0.7234], ["O", 0.8391, 0.8827, 0.7286], ["Ca", 0.7694, 0.9483, 0.8882], ["O", 0.5776, 0.3095, 0.696], ["O", 0.3048, 0.9153, 0.6918], ["O", 0.7954, 0.1648, 0.6989], ["O", 0.1281, 0.3333, 0.5363], ["O", 0.1286, 0.6311, 0.441], ["O", 0.758, 0.3435, 0.7706], ["O", 0.0303, 0.6993, 0.6949], ["O", 0.5294, 0.5366, 0.6227], ["Ca", 0.2738, 0.6583, 0.8354], ["Ca", 0.0183, 0.1122, 0.9135], ["O", 0.8487, 0.6281, 0.6293], ["Nb", 0.9485, 0.835, 0.5079], ["O", 0.4703, 0.7413, 0.878], ["Nb", 0.6128, 0.3613, 0.797], ["Nb", 0.8365, 0.5534, 0.8444], ["O", 0.2887, 0.0595, 0.7807], ["Nb", 0.1786, 0.9599, 0.8185], ["O", 0.4535, 0.4663, 0.4618], ["O", 0.3662, 0.3649, 0.9835], ["O", 0.2332, 0.0581, 0.523], ["O", 0.1303, 0.8412, 0.5187], ["O", 0.3325, 0.1707, 0.7074], ["Ca", 0.3792, 0.1812, 0.9221], ["O", 0.918, 0.9458, 0.5478], ["O", 0.5955, 0.5134, 0.5352], ["Ca", 0.9158, 0.0026, 0.6795], ["Ca", 0.8235, 0.3716, 0.7007], ["Ca", 0.9533, 0.2819, 0.4964], ["O", 0.7885, 0.4628, 0.956], ["O", 0.6355, 0.6162, 0.4409], ["O", 0.3061, 0.7729, 0.4642], ["O", 0.439, 0.9812, 0.4732], ["O", 0.4538, 0.6728, 0.7986], ["O", 0.6048, 0.7623, 0.6357], ["Ca", 0.5416, 0.331, 0.627], ["Nb", 0.1878, 0.2925, 0.8459], ["Ca", 0.7882, 0.5419, 0.4999], ["O", 0.8469, 0.4034, 0.8665], ["O", 0.2099, 0.1699, 0.5952], ["O", 0.1277, 0.2935, 0.8984], ["Nb", 0.6341, 0.1414, 0.7168], ["Nb", 0.5479, 0.6309, 0.7474], ["Ca", 0.2364, 0.7216, 0.71], ["O", 0.6168, 0.2649, 0.8423], ["O", 0.1845, 0.5083, 0.956], ["O", 0.1178, 0.1208, 0.985], ["O", 0.1039, 0.0935, 0.8435], ["O", 0.9327, 0.556, 0.7967], ["O", 0.2297, 0.7657, 0.9049], ["O", 0.8776, 0.4086, 0.5506], ["O", 0.5156, 0.228, 0.7651], ["Nb", 0.5905, 0.7317, 0.8361], ["Nb", 0.4488, 0.4575, 0.5208], ["O", 0.9729, 0.6181, 0.88], ["O", 0.4947, 0.4631, 0.7564], ["Nb", 0.1049, 0.4567, 0.7692], ["O", 0.2858, 0.2628, 0.4774], ["O", 0.3175, 0.9224, 0.8492], ["O", 0.2106, 0.7112, 0.6358], ["O", 0.4807, 0.0041, 0.8993], ["Nb", 0.7433, 0.9237, 0.7747], ["O", 0.4588, 0.8, 0.9604], ["Ca", 0.8663, 0.2152, 0.821], ["Nb", 0.3072, 0.9005, 0.5055], ["Nb", 0.4032, 0.3289, 0.7196], ["Ca", 0.3942, 0.6809, 0.5987], ["O", 0.1072, 0.1378, 0.4423], ["O", 0.9707, 0.3304, 0.6377], ["O", 0.9392, 0.6764, 0.5303], ["O", 0.5801, 0.0856, 0.6657], ["O", 0.0041, 0.8721, 0.6284], ["O", 0.9462, 0.2627, 0.9602], ["Nb", 0.057, 0.7618, 0.901], ["Nb", 0.9025, 0.4516, 0.6055], ["O", 0.655, 0.5322, 0.8192], ["O", 0.7976, 0.7633, 0.4724], ["O", 0.5457, 0.2373, 0.9567], ["O", 0.8421, 0.1325, 0.8813], ["O", 0.6235, 0.6296, 0.9833], ["O", 0.2807, 0.9903, 0.9495], ["Ca", 0.1099, 0.9752, 0.5783], ["O", 0.4143, 0.3082, 0.5539], ["O", 0.0955, 0.0981, 0.694], ["O", 0.3579, 0.3789, 0.667], ["O", 0.05, 0.5541, 0.6007], ["O", 0.6735, 0.5794, 0.7037], ["O", 0.7702, 0.3093, 0.4693], ["O", 0.1044, 0.8045, 0.835], ["O", 0.4478, 0.7039, 0.7103], ["Ca", 0.1072, 0.5544, 0.5283], ["O", 0.9806, 0.4735, 0.4714], ["O", 0.8737, 0.8714, 0.989], ["O", 0.0575, 0.3074, 0.8016], ["O", 0.2165, 0.4579, 0.8336], ["O", 0.9778, 0.9055, 0.9041], ["O", 0.0184, 0.4314, 0.7222], ["O", 0.6172, 0.1302, 0.4436], ["Ca", 0.1635, 0.2723, 0.658], ["O", 0.165, 0.6217, 0.7691], ["Nb", 0.2559, 0.227, 0.5416], ["Ca", 0.7441, 0.2494, 0.9305], ["Ca", 0.475, 0.0805, 0.8199], ["O", 0.7377, 0.7006, 0.8661], ["O", 0.3314, 0.5622, 0.5414], ["Ca", 0.5112, 0.8988, 0.6796], ["O", 0.9642, 0.9491, 0.4606], ["O", 0.3717, 0.847, 0.5534], ["O", 0.7365, 0.0367, 0.9541], ["O", 0.6653, 0.7398, 0.7729], ["O", 0.7401, 0.4268, 0.6322], ["O", 0.0233, 0.711, 0.9576], ["O", 0.1323, 0.9081, 0.7579], ["Ca", 0.997, 0.4558, 0.9341], ["Ca", 0.9843, 0.7564, 0.7693], ["O", 0.3411, 0.2195, 0.8529], ["Nb", 0.6703, 0.6095, 0.6451], ["Nb", 0.0371, 0.7067, 0.6384], ["O", 0.5798, 0.9793, 0.7396], ["O", 0.8579, 0.8828, 0.814], ["O", 0.7448, 0.0947, 0.7774], ["O", 0.2572, 0.3836, 0.7484]]}, "definitions": "The barrier for holes is the channel's valence edge less the insulator's, and that for electrons is the insulator's conduction edge less the channel's. By our own rule, the glass's valence edge passes over one filled level for every 20 anions, which in oxides usually puts it 0.2 to 0.7 eV under the highest, and with nitrogen can put it further. Its conduction edge passes over up to as many empty levels that are spread over fewer than ten atoms.", "run_times": ["r²SCAN and HSE06 on the channel's crystal in our DFT code (8 atoms): 26 s on 16 vCPUs (Intel Xeon).", "melt, quench and vibrations of the glass with PET-MAD, 6 runs (99 atoms): 1,328 to 2,521 s each on 4 vCPUs (AMD EPYC, Intel Xeon).", "r²SCAN relaxation of the glass in our DFT code, 6 runs (99 atoms): 115 to 807 s each on 16 vCPUs (AMD EPYC, Intel Xeon).", "levels of the glass in our DFT code, once with HSE06 and twice with dielectric-dependent PBE0, 6 runs (99 atoms): 326 to 483 s each on 16 vCPUs (AMD EPYC, Intel Xeon).", "melt and quench of the insulator on the channel with PET-MAD, 10 runs (214 atoms): 561 to 1,472 s each on 16 vCPUs (AMD EPYC, Intel Xeon).", "r²SCAN relaxation of the stack in our DFT code, 10 runs (214 atoms): 113 to 290 s each on 16 vCPUs (AMD EPYC, Intel Xeon)."]}